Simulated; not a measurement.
{"formula": "SrCuAgSn2", "space_group": "I-4m2", "property": "plasma frequency and Fermi velocity", "method": {"name": "r²SCAN", "program": "The DFT code and BoltzTraP2 26.3.1", "known_error": "In our tests on 28 metals, its plasma frequencies missed the measured ones by 13% in the median and were mostly too high, most of all in the magnets Fe and FeSn, at 1.7 and 2.6 times the measured."}, "notes": ["BoltzTraP2 interpolated the bands from 153 irreducible k-points. The sums over the Fermi surface are at 300 K, without spin–orbit coupling. The plasma frequency is Drude's, unscreened. All electrons are taken to have one mean free path λ, which isn't calculated. Correlations that make electrons heavier are left out."], "values": {"plasma_frequency_eV": 5.53, "rms_fermi_velocity_1e5_m_per_s": 9.49, "resistivity_times_mean_free_path_1e-16_ohm_m2": 15.5, "lowest_plasma_frequency_eV": 5.02, "highest_plasma_frequency_eV": 6.44, "resistivity_times_mean_free_path_along_best_axis_1e-16_ohm_m2": 12.3, "resistivity_times_mean_free_path_along_worst_axis_1e-16_ohm_m2": 17.8}, "structure": {"cell": {"a": 4.629, "c": 11.285}, "sites": [["Sr", "2a", 0, 0, 0], ["Cu", "2c", 0, 0.5, 0.25], ["Ag", "2d", 0, 0.5, 0.75], ["Sn", "4e", 0, 0, 0.3733]], "relaxed_in": "r²SCAN", "starting_structure": "a calculated one from the Alexandria database"}, "ground_state": {"method": "r²SCAN", "program": "dft", "energy_above_hull_meV_per_atom": 41, "magnetic_order": "none"}, "notes_on_the_results": {"notes": ["The plasma frequency is 5.02 eV in the ab plane and 6.44 along c, with a root mean square of 5.53. On their own k-mesh, these sums have 0.31 states per eV and atom at the Fermi level.", "The resistivity times λ is 17.8 × 10⁻¹⁶ Ω m² in the ab plane and 12.3 along c, with a harmonic mean of 15.5."]}, "run_times": {"this_property": ["r²SCAN single point with band energies, 3 runs (5 atoms, 400 k-points): from 16 s (bands at 65 k-points) to 39 s (bands at 320 k-points) on 4 vCPUs (AMD EPYC), summing to 78 s.", "BoltzTraP2, band interpolation and Boltzmann transport, 2 runs (5 atoms, 3 bands): 9 s (65 irreducible k-points) and 10 s (153 irreducible k-points) on 4 vCPUs (AMD EPYC).", "Together these used 6.5 vCPU-minutes."]}}